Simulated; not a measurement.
{"formula": "Sr4Mg", "space_group": "I4/mmm", "property": "relaxed structure and formation energy", "method": {"name": "r²SCAN", "program": "dft", "known_error": "On alloys and other crystals with few anions or none in our tests, it missed measured formation enthalpies by 0.05 eV per atom and volumes by 1.5% on average. Its competing phases and elements may have used one too. Put on one zero, their energies agreed within 0.13 meV per atom in nine of ten, but about one magnetic run in fifty ended in another state."}, "notes": ["A learned potential took the relaxation's first steps, and DFT finished it. No distortion of lower symmetry was looked for, except any that an order of spins or orbitals brings, so the crystal may be unstable against one.", "The hull is built from a list of measured and predicted phases of these elements, in the same method. Most of those were relaxed by a learned potential and then loosely by DFT, which in a few left the potential's cell as it was.", "The states at the Fermi level are averaged over about 0.1 eV.", "A label such as Sr1 counts that element's sites, in the structure's order.", "The formation energy is relative to fcc Sr (ferromagnetic in r²SCAN, unlike the real metal; the moments lower it by about 8 meV per atom) and hcp Mg."], "caution": "Some of these results are doubtful; see the notes after them.", "structure": {"cell": {"a": 4.251, "c": 27.195}, "sites": [["Sr", "4e", 0, 0, 0.1917], ["Sr", "4e", 0, 0, 0.425], ["Mg", "2a", 0, 0, 0]], "relaxed_in": "r²SCAN", "before_relaxation": {"source": "a calculated one from the Alexandria database", "space_group": "I4/mmm", "cell": {"a": 4.209, "c": 26.905}, "sites": [["Sr", "4e", 0, 0, 0.1921], ["Sr", "4e", 0, 0, 0.4233], ["Mg", "2a", 0, 0, 0]]}}, "values": {"formation_energy_eV_per_atom": -0.01, "energy_above_hull_meV_per_atom": 23, "cohesive_energy_eV_per_atom": 1.79, "band_gap_eV": 0.0, "states_at_fermi_level_per_eV_per_atom": 1.0, "unenhanced_sommerfeld_coefficient_mJ_per_K2_per_mol_of_atoms": 2.36, "density_g_per_cm3": 2.53, "volume_Å3_per_atom": 49.14, "magnetic_order": "ferromagnetic", "kind_of_order_is_decided_in_this_method": false, "net_moment_μB_per_formula_unit": 0.41, "dimensions_of_bonding": 3, "is_polar": false, "nearest_neighbours_Å": {"Sr–Mg": 3.63, "Sr–Sr": 4.08}, "neighbours": {"Sr1": "12 Sr (4 at 4.25 and 8 at 4.37 Å) [cuboctahedron]", "Sr2": "4 Mg at 3.63 Å and 9 Sr (1 at 4.08, 4 at 4.25 and 4 at 4.37 Å)", "Mg": "8 Sr at 3.63 Å [cube]"}, "lowest_mixture_of_other_formulas": [{"formula": "Sr", "share_of_atoms": 0.7}, {"formula": "SrMg2", "space_group": "P6_3/mmc", "share_of_atoms": 0.3, "formation_energy_eV_per_atom": -0.111, "structure_is_from": "the Materials Project"}], "energy_above_that_mixture_meV_per_atom": 23}, "notes_on_the_results": {"notes": ["Learned potentials relaxed some other structures of this formula and put them higher, and DFT didn't calculate them. The nearest is in space group R-3m, and is estimated to lie about 80 meV per atom higher.", "The relaxed crystal is itself among the listed phases, one from Alexandria.", "The magnetic order is undecided, since no order with opposed spins was tried. DFT often gives a metal weak moments that the real one lacks, so this one's may not be real."]}, "run_times": {"relaxation_and_ground_state": ["The learned potential PET-MAD, first guess at the structure, which DFT may not use (5 atoms): 10 s on 4 vCPUs (Intel Xeon).", "r²SCAN single point, 4 runs (5 atoms): from 10 s (144 k-points, light settings) to 25 s (144 k-points, spin-polarised, light settings) on 4 vCPUs (AMD EPYC), summing to 61 s.", "r²SCAN relaxation, 3 runs (5 atoms): from 11 s (400 k-points, 4 steps) to 46 s (400 k-points, spin-polarised, 5 steps) on 16 vCPUs (AMD EPYC), summing to 90 s.", "r²SCAN relaxation (5 atoms, 243 k-points, 6 steps): 16 s on 4 vCPUs (AMD EPYC).", "r²SCAN single point with band energies (5 atoms, 400 k-points, bands at 106 k-points, spin-polarised): 25 s on 16 vCPUs (AMD EPYC).", "Together these used 36 vCPU-minutes."]}}